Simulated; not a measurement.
{"formula": "CaPd2Sn", "space_group": "P6_3/mmc", "property": "Bader charges", "method": {"name": "r²SCAN, with Bader's analysis of the density", "program": "our DFT code", "known_error": "In our tests on over 100 crystals, our DFT code's and VASP's mean charges of an element differed by 0.01 e in the median, and by about 0.3 e at most, in perchlorates, where our DFT code's match a calculation with all the electrons."}, "notes": ["A Bader charge is not an oxidation state: in a salt it's usually smaller, and in an alloy it also counts how the atoms share the space.", "Our own script averages the atoms' charges, and gives any maximum of the density on a bond between two like atoms of a non-metal or metalloid to those atoms.", "Electrons between the atoms, as in an electride, count as an atom's unless the density has a maximum there.", "The values leave out spin–orbit coupling."], "caution": "The crystal's structure or ground state is in some doubt; see the notes after the results.", "structure": {"cell": {"a": 4.569, "c": 9.181}, "sites": [["Ca", "2c", "1/3", "2/3", 0.25], ["Pd", "4f", "1/3", "2/3", 0.5727], ["Sn", "2a", 0, 0, 0]], "relaxed_in": "r²SCAN", "starting_structure": "a calculated one from the Open Quantum Materials Database"}, "values": {"mean_charges_e": {"Ca": 1.41, "Pd": -0.81, "Sn": 0.22}, "mean_basin_volumes_Å3": {"Ca": 13.5, "Pd": 22.8, "Sn": 23.9}}, "ground_state": {"method": "r²SCAN", "program": "our DFT code", "energy_above_hull_meV_per_atom": 19, "magnetic_order": "none"}, "notes_on_the_results": {"notes": ["The remaining notes are on the crystal's structure and ground state.", "The crystal lies 19 meV per atom above another structure of this formula, one built by analogy with a form of EuPd₂Ge, in space group Pna2_1."]}, "run_times": {"this_property": ["Our DFT code, r²SCAN single point with Bader charges (8 atoms, 726 k-points): 18 s on 4 vCPUs (AMD EPYC)."]}}